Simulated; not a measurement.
{"formula": "Ca2MnNbO6", "space_group": "P2_1/c", "property": "infrared spectrum", "method": {"name": "r²SCAN+U (U = 1.7 eV on Mn), from the harmonic vibrations at Γ and the Born charges, with those charges from Berry phases, and with the electronic permittivity in HSE06", "program": "dft", "known_error": "In our tests of r²SCAN on 200 measured infrared and Raman lines of 41 crystals, half of the frequencies were within 1.6% and nine in ten within 7%, soft ones worst, but no intensity was compared with a measurement; none of those tests was on a magnet."}, "notes": ["In our tests HSE06's electronic permittivity was 5% below the measured one in MnO, and 7 to 25% below PBEsol+U's in four oxides.", "By symmetry, the optical modes are 12Ag + 12Bg, seen in Raman spectra alone; and 17Au + 16Bu, seen in infrared spectra alone.", "Only a few kinds of bond are examined in naming a mode's motion, so it may also stretch others.", "The magnetic order has less symmetry than the atoms, and the modes are averaged over its domains, so any splitting that it causes is left out.", "The lines are at their harmonic, transverse frequencies. Stability away from Γ wasn't calculated. Intensities are areas, averaged over directions and for a mole of the formula as it's written. A relative one has the largest as 100, and is null where symmetry forbids the line. Brackets give the direction of the field that is absorbed. Only the main shares of the kinetic energy are given.", "The remaining notes are on the crystal's structure and ground state.", "In our tests on oxides, the gap in r²SCAN with a U missed measured ones by 0.5 eV on average, and was about as often too wide as too narrow.", "r²SCAN+U can choose the wrong magnetic order, or give one to a crystal that really has none."], "structure": {"cell": {"a": 5.481, "b": 5.642, "c": 9.29, "beta": 125.74}, "sites": [["Ca", "4e", 0.2592, 0.0517, 0.7498], ["Mn", "2a", 0, 0, 0], ["Nb", "2d", 0.5, 0, 0.5], ["O", "4e", 0.1553, 0.0274, 0.2427], ["O", "4e", 0.254, 0.6952, 0.0457], ["O", "4e", 0.3516, 0.2104, 0.0462]], "relaxed_in": "r²SCAN+U (U = 1.7 eV on Mn)", "starting_structure": "a calculated one from the Alexandria database"}, "values": {"infrared_active_lines": 33, "strongest_line_cm-1": 566, "its_intensity_km_per_mol": 1942, "total_intensity_km_per_mol": 13626, "highest_polar_longitudinal_frequency_cm-1": 805, "lines": [{"frequency_cm-1": 113, "symmetry": "Au (∥ b)", "relative_intensity": 1, "raman_active": false, "kinetic_energy": "Nb 45%, Ca 35%, O 20%"}, {"frequency_cm-1": 124, "symmetry": "Bu (⊥ b)", "relative_intensity": 4, "raman_active": false, "kinetic_energy": "Ca 47%, Nb 40%"}, {"frequency_cm-1": 143, "symmetry": "Au (∥ b)", "relative_intensity": 2, "raman_active": false, "kinetic_energy": "Ca 67%, O 18%"}, {"frequency_cm-1": 153, "symmetry": "Bu (⊥ b)", "relative_intensity": 30, "raman_active": false, "kinetic_energy": "O 59%, Ca 31%"}, {"frequency_cm-1": 159, "symmetry": "Ag", "relative_intensity": null, "raman_active": true, "kinetic_energy": "O 67%, Ca 33%"}, {"frequency_cm-1": 167, "symmetry": "Au (∥ b)", "relative_intensity": 0, "raman_active": false, "kinetic_energy": "Nb 50%, Mn 21%, Ca 18%"}, {"frequency_cm-1": 171, "symmetry": "Bu (⊥ b)", "relative_intensity": 4, "raman_active": false, "kinetic_energy": "Mn 50%, Ca 24%, Nb 19%"}, {"frequency_cm-1": 175, "symmetry": "Au (∥ b)", "relative_intensity": 5, "raman_active": false, "kinetic_energy": "Mn 33%, Ca 27%, Nb 25%"}, {"frequency_cm-1": 177, "symmetry": "Ag", "relative_intensity": null, "raman_active": true, "kinetic_energy": "Ca 87%"}, {"frequency_cm-1": 179, "symmetry": "Bg", "relative_intensity": null, "raman_active": true, "kinetic_energy": "O 68%, Ca 32%"}, {"frequency_cm-1": 183, "symmetry": "Bg", "relative_intensity": null, "raman_active": true, "kinetic_energy": "Ca 57%, O 43%"}, {"frequency_cm-1": 197, "symmetry": "Ag", "relative_intensity": null, "raman_active": true, "kinetic_energy": "Ca 82%, O 18%"}, {"frequency_cm-1": 202, "symmetry": "Bg", "relative_intensity": null, "raman_active": true, "kinetic_energy": "O 87%"}, {"frequency_cm-1": 205, "symmetry": "Bu (⊥ b)", "relative_intensity": 29, "raman_active": false, "kinetic_energy": "Ca 50%, O 40%"}, {"frequency_cm-1": 213, "symmetry": "Au (∥ b)", "relative_intensity": 14, "raman_active": false, "kinetic_energy": "O 68%"}, {"frequency_cm-1": 222, "symmetry": "Bg", "relative_intensity": null, "raman_active": true, "kinetic_energy": "Ca 86%"}, {"frequency_cm-1": 230, "symmetry": "Au (∥ b)", "relative_intensity": 2, "raman_active": false, "kinetic_energy": "Ca 50%, Mn 34%"}, {"frequency_cm-1": 233, "symmetry": "Bu (⊥ b)", "relative_intensity": 50, "raman_active": false, "kinetic_energy": "O 34%, Nb 29%, Mn 27%"}, {"frequency_cm-1": 233, "symmetry": "Au (∥ b)", "relative_intensity": 40, "raman_active": false, "kinetic_energy": "O 48%, Mn 36%"}, {"frequency_cm-1": 244, "symmetry": "Bu (⊥ b)", "relative_intensity": 40, "raman_active": false, "kinetic_energy": "Mn 39%, O 28%, Ca 20%"}, {"frequency_cm-1": 248, "symmetry": "Bg", "relative_intensity": null, "raman_active": true, "kinetic_energy": "Ca 86%"}, {"frequency_cm-1": 253, "symmetry": "Ag", "relative_intensity": null, "raman_active": true, "kinetic_energy": "Ca 68%, O 32%"}, {"frequency_cm-1": 265, "symmetry": "Ag", "relative_intensity": null, "raman_active": true, "kinetic_energy": "O 91%"}, {"frequency_cm-1": 271, "symmetry": "Au (∥ b)", "relative_intensity": 4, "raman_active": false, "kinetic_energy": "O 68%, Nb 15%"}, {"frequency_cm-1": 277, "symmetry": "Bu (⊥ b)", "relative_intensity": 68, "raman_active": false, "kinetic_energy": "O 49%, Nb 19%, Ca 19%"}, {"frequency_cm-1": 304, "symmetry": "Au (∥ b)", "relative_intensity": 63, "raman_active": false, "kinetic_energy": "O 46%, Mn 42%"}, {"frequency_cm-1": 307, "symmetry": "Au (∥ b)", "relative_intensity": 2, "raman_active": false, "kinetic_energy": "O 80%"}, {"frequency_cm-1": 311, "symmetry": "Bu (⊥ b)", "relative_intensity": 8, "raman_active": false, "kinetic_energy": "O 65%, Nb 15%"}, {"frequency_cm-1": 315, "symmetry": "Ag", "relative_intensity": null, "raman_active": true, "kinetic_energy": "O 85%"}, {"frequency_cm-1": 320, "symmetry": "Bu (⊥ b)", "relative_intensity": 12, "raman_active": false, "kinetic_energy": "O 49%, Ca 20%, Mn 19%"}, {"frequency_cm-1": 331, "symmetry": "Bu (⊥ b)", "relative_intensity": 22, "raman_active": false, "kinetic_energy": "O 37%, Nb 37%, Mn 26%"}, {"frequency_cm-1": 333, "symmetry": "Au (∥ b)", "relative_intensity": 17, "raman_active": false, "kinetic_energy": "O 38%, Nb 30%, Ca 24%"}, {"frequency_cm-1": 334, "symmetry": "Bg", "relative_intensity": null, "raman_active": true, "kinetic_energy": "O 84%, Ca 16%"}, {"frequency_cm-1": 344, "symmetry": "Au (∥ b)", "relative_intensity": 10, "raman_active": false, "kinetic_energy": "O 43%, Nb 30%, Mn 17%"}, {"frequency_cm-1": 350, "symmetry": "Ag", "relative_intensity": null, "raman_active": true, "kinetic_energy": "O 96%"}, {"frequency_cm-1": 366, "symmetry": "Bu (⊥ b)", "relative_intensity": 21, "raman_active": false, "kinetic_energy": "O 76%"}, {"frequency_cm-1": 366, "symmetry": "Bg", "relative_intensity": null, "raman_active": true, "kinetic_energy": "O 98%"}, {"frequency_cm-1": 368, "symmetry": "Ag", "relative_intensity": null, "raman_active": true, "kinetic_energy": "O 99%"}, {"frequency_cm-1": 380, "symmetry": "Bg", "relative_intensity": null, "raman_active": true, "kinetic_energy": "O 94%"}, {"frequency_cm-1": 410, "symmetry": "Bu (⊥ b)", "relative_intensity": 35, "raman_active": false, "kinetic_energy": "Mn 44%, O 42%"}, {"frequency_cm-1": 433, "symmetry": "Bu (⊥ b)", "relative_intensity": 0, "raman_active": false, "kinetic_energy": "O 70%"}, {"frequency_cm-1": 435, "symmetry": "Au (∥ b)", "relative_intensity": 2, "raman_active": false, "kinetic_energy": "O 74%"}, {"frequency_cm-1": 445, "symmetry": "Bg", "relative_intensity": null, "raman_active": true, "kinetic_energy": "O 99%"}, {"frequency_cm-1": 456, "symmetry": "Ag", "relative_intensity": null, "raman_active": true, "kinetic_energy": "O 100%"}, {"frequency_cm-1": 461, "symmetry": "Ag", "relative_intensity": null, "raman_active": true, "kinetic_energy": "O 100%"}, {"frequency_cm-1": 485, "symmetry": "Au (∥ b)", "relative_intensity": 3, "raman_active": false, "kinetic_energy": "O 73%", "motion": "stretches Nb–O"}, {"frequency_cm-1": 491, "symmetry": "Bg", "relative_intensity": null, "raman_active": true, "kinetic_energy": "O 100%"}, {"frequency_cm-1": 525, "symmetry": "Bu (⊥ b)", "relative_intensity": 2, "raman_active": false, "kinetic_energy": "O 89%", "motion": "stretches Nb–O"}, {"frequency_cm-1": 531, "symmetry": "Au (∥ b)", "relative_intensity": 3, "raman_active": false, "kinetic_energy": "O 83%", "motion": "stretches Nb–O and Mn–O"}, {"frequency_cm-1": 533, "symmetry": "Au (∥ b)", "relative_intensity": 58, "raman_active": false, "kinetic_energy": "O 95%", "motion": "stretches Nb–O"}, {"frequency_cm-1": 551, "symmetry": "Bu (⊥ b)", "relative_intensity": 51, "raman_active": false, "kinetic_energy": "O 92%", "motion": "stretches Nb–O"}, {"frequency_cm-1": 566, "symmetry": "Bu (⊥ b)", "relative_intensity": 100, "raman_active": false, "kinetic_energy": "O 93%", "motion": "stretches Mn–O and Nb–O"}, {"frequency_cm-1": 567, "symmetry": "Au (∥ b)", "relative_intensity": 0, "raman_active": false, "kinetic_energy": "O 83%", "motion": "stretches Mn–O and Nb–O"}, {"frequency_cm-1": 595, "symmetry": "Ag", "relative_intensity": null, "raman_active": true, "kinetic_energy": "O 100%", "motion": "stretches Nb–O and Mn–O"}, {"frequency_cm-1": 723, "symmetry": "Bg", "relative_intensity": null, "raman_active": true, "kinetic_energy": "O 99%", "motion": "stretches Nb–O and Mn–O"}, {"frequency_cm-1": 774, "symmetry": "Bg", "relative_intensity": null, "raman_active": true, "kinetic_energy": "O 99%", "motion": "stretches Nb–O and Mn–O"}, {"frequency_cm-1": 787, "symmetry": "Ag", "relative_intensity": null, "raman_active": true, "kinetic_energy": "O 100%", "motion": "stretches Nb–O and Mn–O"}]}, "ground_state": {"method": "r²SCAN+U", "program": "dft", "energy_above_hull_meV_per_atom": 7, "magnetic_order": "antiferromagnetic"}, "notes_on_the_results": {"notes": ["The Born charges, as means over directions and each element's atoms, are 2.43 for Ca, 4.08 for Mn, 7.35 for Nb and −2.72 for O. A line's dipole needn't follow from the mean Born charges, since their principal values run from −4.96 to −1.52 for O."]}, "run_times": {"this_property": ["r²SCAN+U finite-difference Γ-point phonons with their ground state (40 atoms, 48 k-points, spin-polarised): 83 min on 16 vCPUs (Intel Xeon).", "r²SCAN+U single point with Berry-phase polarisation, 61 runs (40 atoms, 5×5×5 k-mesh, spin-polarised): 66 s to 6.7 min each on 16 vCPUs, summing to 3.6 h.", "HSE06 single point (40 atoms, 16 k-points, spin-polarised): 20 min on 16 vCPUs (Intel Xeon).", "HSE06 DFPT permittivity and Born charges with their ground state (40 atoms, 16 k-points, further k-points of its own for the field's response, spin-polarised): 53 min on 32 vCPUs (Intel Xeon).", "Together these used 113 vCPU-hours."]}}